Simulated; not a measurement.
{"series": "on β-Si₃N₄(0001) with 6.0 NH₂ and 6.0 NH per nm²: first a precursor of Hf binds at N–H and loses NMe₂ as HNMe₂; and in this step N₂H₄ replaces the grafted group's NMe₂ with NHNH₂, releasing HNMe₂", "what_changes": "the rest of the precursor", "about": "These values are gathered from the members' own records, and the series may have further members that aren't given here. A pair of members is compared in the methods that have both. The methods disagree on it if two put it in opposite orders, each by more than any stated margin, and it's otherwise too close to tell if one is within that margin. Signs are counted likewise. A percentage is null where the mean size is within the margin. Agreement between methods doesn't show that they're right.", "quantities": [{"quantity": "the barrier from the lowest earlier minimum on the surface to the saddle, in eV", "methods_and_checks": ["Plane-wave PAW DFT on slabs in the DFT code, with no zero-point terms. A learned potential proposed the structures, r²SCAN+rVV10 converged them, and any other method is a single point on those. This sort of step missed our check against measurements. Against 4 measured apparent activation energies, of silanes with silica's OH and of water with Al–CH₃, with zero-point terms added, r²SCAN+rVV10 was off by 0.27 eV on average (31% of their mean size), and too low in 2. On the same structures the error was 0.26 eV (30%) in HSE06-D3(BJ), 0.28 eV (33%) in rev-vdW-DF2, 0.48 eV (56%) in RPBE. Of 5 differences over 0.3 eV between those cases, r²SCAN+rVV10 had the right sign in 3, and was off by 0.45 eV (55%) on average. One reference was measured in supercritical CO₂, and one is our slope through two measured rates. No barrier of a metal precursor, or on a nitride, was checked. As a rough test of energies, one molecule's ligand exchanges in r²SCAN+rVV10 released this share of a whole cycle's measured heat, which includes the film's condensation: 72% for Al₂O₃. RPBE has no dispersion term, so can put a state that dispersion binds, as it does a large adsorbed molecule, far too high. The methods' agreement is therefore also counted without it."], "members": [{"member": "Hf(NMe₂)₄", "r²SCAN+rVV10": 1.01, "HSE06-D3(BJ)": 1.0, "rev-vdW-DF2": 0.94, "RPBE": 0.84, "ωB97M-V": 1.13}, {"member": "HfCp(NMe₂)₃", "r²SCAN+rVV10": 0.93, "HSE06-D3(BJ)": 0.98, "rev-vdW-DF2": 0.91, "RPBE": 1.2, "ωB97M-V": 1.05}], "agreement": {"margin": 0.03, "all methods but RPBE": {"on_each_member's_sign": {"agree": 2, "disagree": 0}, "on_each_pair's_order": {"agree": 0, "disagree": 0, "too_close_to_tell": 1}}, "all methods": {"on_each_member's_sign": {"agree": 2, "disagree": 0}, "on_each_pair's_order": {"agree": 0, "disagree": 1}}, "HSE06-D3(BJ) against r²SCAN+rVV10": {"on_each_member's_sign": {"agree": 2, "disagree": 0}, "on_each_pair's_order": {"agree": 0, "disagree": 0, "too_close_to_tell": 1}, "mean_difference": 0.02, "mean_absolute_difference_as_percent_of_the_mean_size": 3.1, "mean_absolute_difference_in_changes_between_members_as_percent_of_their_mean_size": 75.0}, "rev-vdW-DF2 against r²SCAN+rVV10": {"on_each_member's_sign": {"agree": 2, "disagree": 0}, "on_each_pair's_order": {"agree": 0, "disagree": 0, "too_close_to_tell": 1}, "mean_difference": -0.045, "mean_absolute_difference_as_percent_of_the_mean_size": 4.6, "mean_absolute_difference_in_changes_between_members_as_percent_of_their_mean_size": 62.5}, "ωB97M-V against r²SCAN+rVV10": {"on_each_member's_sign": {"agree": 2, "disagree": 0}, "on_each_pair's_order": {"agree": 1, "disagree": 0}, "mean_difference": 0.12, "mean_absolute_difference_as_percent_of_the_mean_size": 12.4, "mean_absolute_difference_in_changes_between_members_as_percent_of_their_mean_size": 0.0}, "RPBE against r²SCAN+rVV10": {"on_each_member's_sign": {"agree": 2, "disagree": 0}, "on_each_pair's_order": {"agree": 0, "disagree": 1}, "mean_difference": 0.05, "mean_absolute_difference_as_percent_of_the_mean_size": 22.7, "mean_absolute_difference_in_changes_between_members_as_percent_of_their_mean_size": 550.0}}}, {"quantity": "the largest rise on the whole way from the reactants to the products, any desorption included, in eV", "methods_and_checks": ["Plane-wave PAW DFT on slabs in the DFT code, with no zero-point terms. A learned potential proposed the structures, r²SCAN+rVV10 converged them, and any other method is a single point on those. This sort of step missed our check against measurements. Against 4 measured apparent activation energies, of silanes with silica's OH and of water with Al–CH₃, with zero-point terms added, r²SCAN+rVV10 was off by 0.27 eV on average (31% of their mean size), and too low in 2. On the same structures the error was 0.26 eV (30%) in HSE06-D3(BJ), 0.28 eV (33%) in rev-vdW-DF2, 0.48 eV (56%) in RPBE. Of 5 differences over 0.3 eV between those cases, r²SCAN+rVV10 had the right sign in 3, and was off by 0.45 eV (55%) on average. One reference was measured in supercritical CO₂, and one is our slope through two measured rates. No barrier of a metal precursor, or on a nitride, was checked. As a rough test of energies, one molecule's ligand exchanges in r²SCAN+rVV10 released this share of a whole cycle's measured heat, which includes the film's condensation: 72% for Al₂O₃. RPBE has no dispersion term, so can put a state that dispersion binds, as it does a large adsorbed molecule, far too high. The methods' agreement is therefore also counted without it."], "members": [{"member": "Hf(NMe₂)₄", "r²SCAN+rVV10": 1.01, "HSE06-D3(BJ)": 1.0, "rev-vdW-DF2": 0.94, "RPBE": 0.84, "ωB97M-V": 1.13}, {"member": "HfCp(NMe₂)₃", "r²SCAN+rVV10": 0.93, "HSE06-D3(BJ)": 0.98, "rev-vdW-DF2": 0.91, "RPBE": 1.32, "ωB97M-V": 1.05}], "agreement": {"margin": 0.03, "all methods but RPBE": {"on_each_member's_sign": {"agree": 2, "disagree": 0}, "on_each_pair's_order": {"agree": 0, "disagree": 0, "too_close_to_tell": 1}}, "all methods": {"on_each_member's_sign": {"agree": 2, "disagree": 0}, "on_each_pair's_order": {"agree": 0, "disagree": 1}}, "HSE06-D3(BJ) against r²SCAN+rVV10": {"on_each_member's_sign": {"agree": 2, "disagree": 0}, "on_each_pair's_order": {"agree": 0, "disagree": 0, "too_close_to_tell": 1}, "mean_difference": 0.02, "mean_absolute_difference_as_percent_of_the_mean_size": 3.1, "mean_absolute_difference_in_changes_between_members_as_percent_of_their_mean_size": 75.0}, "rev-vdW-DF2 against r²SCAN+rVV10": {"on_each_member's_sign": {"agree": 2, "disagree": 0}, "on_each_pair's_order": {"agree": 0, "disagree": 0, "too_close_to_tell": 1}, "mean_difference": -0.045, "mean_absolute_difference_as_percent_of_the_mean_size": 4.6, "mean_absolute_difference_in_changes_between_members_as_percent_of_their_mean_size": 62.5}, "ωB97M-V against r²SCAN+rVV10": {"on_each_member's_sign": {"agree": 2, "disagree": 0}, "on_each_pair's_order": {"agree": 1, "disagree": 0}, "mean_difference": 0.12, "mean_absolute_difference_as_percent_of_the_mean_size": 12.4, "mean_absolute_difference_in_changes_between_members_as_percent_of_their_mean_size": 0.0}, "RPBE against r²SCAN+rVV10": {"on_each_member's_sign": {"agree": 2, "disagree": 0}, "on_each_pair's_order": {"agree": 0, "disagree": 1}, "mean_difference": 0.11, "mean_absolute_difference_as_percent_of_the_mean_size": 28.9, "mean_absolute_difference_in_changes_between_members_as_percent_of_their_mean_size": 700.0}}}, {"quantity": "the saddle's energy from the gas, in eV", "methods_and_checks": ["Plane-wave PAW DFT on slabs in the DFT code, with no zero-point terms. A learned potential proposed the structures, r²SCAN+rVV10 converged them, and any other method is a single point on those. This sort of step missed our check against measurements. Against 4 measured apparent activation energies, of silanes with silica's OH and of water with Al–CH₃, with zero-point terms added, r²SCAN+rVV10 was off by 0.27 eV on average (31% of their mean size), and too low in 2. On the same structures the error was 0.26 eV (30%) in HSE06-D3(BJ), 0.28 eV (33%) in rev-vdW-DF2, 0.48 eV (56%) in RPBE. Of 5 differences over 0.3 eV between those cases, r²SCAN+rVV10 had the right sign in 3, and was off by 0.45 eV (55%) on average. One reference was measured in supercritical CO₂, and one is our slope through two measured rates. No barrier of a metal precursor, or on a nitride, was checked. As a rough test of energies, one molecule's ligand exchanges in r²SCAN+rVV10 released this share of a whole cycle's measured heat, which includes the film's condensation: 72% for Al₂O₃. RPBE has no dispersion term, so can put a state that dispersion binds, as it does a large adsorbed molecule, far too high. The methods' agreement is therefore also counted without it."], "members": [{"member": "Hf(NMe₂)₄", "r²SCAN+rVV10": 0.07, "HSE06-D3(BJ)": 0.12, "rev-vdW-DF2": 0.1, "RPBE": 0.58, "ωB97M-V": 0.25}, {"member": "HfCp(NMe₂)₃", "r²SCAN+rVV10": 0.39, "HSE06-D3(BJ)": 0.47, "rev-vdW-DF2": 0.46, "RPBE": 1.32, "ωB97M-V": 0.54}], "agreement": {"margin": 0.03, "all methods but RPBE": {"on_each_member's_sign": {"agree": 2, "disagree": 0}, "on_each_pair's_order": {"agree": 1, "disagree": 0}}, "all methods": {"on_each_member's_sign": {"agree": 2, "disagree": 0}, "on_each_pair's_order": {"agree": 1, "disagree": 0}}, "HSE06-D3(BJ) against r²SCAN+rVV10": {"on_each_member's_sign": {"agree": 2, "disagree": 0}, "on_each_pair's_order": {"agree": 1, "disagree": 0}, "mean_difference": 0.065, "mean_absolute_difference_as_percent_of_the_mean_size": 28.3, "mean_absolute_difference_in_changes_between_members_as_percent_of_their_mean_size": 9.4}, "rev-vdW-DF2 against r²SCAN+rVV10": {"on_each_member's_sign": {"agree": 2, "disagree": 0}, "on_each_pair's_order": {"agree": 1, "disagree": 0}, "mean_difference": 0.05, "mean_absolute_difference_as_percent_of_the_mean_size": 21.7, "mean_absolute_difference_in_changes_between_members_as_percent_of_their_mean_size": 12.5}, "ωB97M-V against r²SCAN+rVV10": {"on_each_member's_sign": {"agree": 2, "disagree": 0}, "on_each_pair's_order": {"agree": 1, "disagree": 0}, "mean_difference": 0.165, "mean_absolute_difference_as_percent_of_the_mean_size": 71.7, "mean_absolute_difference_in_changes_between_members_as_percent_of_their_mean_size": 9.4}, "RPBE against r²SCAN+rVV10": {"on_each_member's_sign": {"agree": 2, "disagree": 0}, "on_each_pair's_order": {"agree": 1, "disagree": 0}, "mean_difference": 0.72, "mean_absolute_difference_as_percent_of_the_mean_size": 313.0, "mean_absolute_difference_in_changes_between_members_as_percent_of_their_mean_size": 131.3}}}, {"quantity": "the adsorption energy, in eV", "methods_and_checks": ["Plane-wave PAW DFT on slabs in the DFT code, with no zero-point terms. A learned potential proposed the structures, r²SCAN+rVV10 converged them, and any other method is a single point on those. This sort of step missed our check against measurements. Against 4 measured apparent activation energies, of silanes with silica's OH and of water with Al–CH₃, with zero-point terms added, r²SCAN+rVV10 was off by 0.27 eV on average (31% of their mean size), and too low in 2. On the same structures the error was 0.26 eV (30%) in HSE06-D3(BJ), 0.28 eV (33%) in rev-vdW-DF2, 0.48 eV (56%) in RPBE. Of 5 differences over 0.3 eV between those cases, r²SCAN+rVV10 had the right sign in 3, and was off by 0.45 eV (55%) on average. One reference was measured in supercritical CO₂, and one is our slope through two measured rates. No barrier of a metal precursor, or on a nitride, was checked. As a rough test of energies, one molecule's ligand exchanges in r²SCAN+rVV10 released this share of a whole cycle's measured heat, which includes the film's condensation: 72% for Al₂O₃. RPBE has no dispersion term, so can put a state that dispersion binds, as it does a large adsorbed molecule, far too high. The methods' agreement is therefore also counted without it."], "members": [{"member": "Hf(NMe₂)₄", "note": "In its adsorbed state a bond of the surface's own has already changed.", "r²SCAN+rVV10": -0.94, "HSE06-D3(BJ)": -0.88, "rev-vdW-DF2": -0.84, "RPBE": -0.26, "ωB97M-V": -0.87}, {"member": "HfCp(NMe₂)₃", "r²SCAN+rVV10": -0.53, "HSE06-D3(BJ)": -0.5, "rev-vdW-DF2": -0.46, "RPBE": 0.12, "ωB97M-V": -0.51}], "agreement": {"margin": 0.03, "all methods but RPBE": {"on_each_member's_sign": {"agree": 2, "disagree": 0}, "on_each_pair's_order": {"agree": 1, "disagree": 0}}, "all methods": {"on_each_member's_sign": {"agree": 1, "disagree": 1}, "on_each_pair's_order": {"agree": 1, "disagree": 0}}, "HSE06-D3(BJ) against r²SCAN+rVV10": {"on_each_member's_sign": {"agree": 2, "disagree": 0}, "on_each_pair's_order": {"agree": 1, "disagree": 0}, "mean_difference": 0.045, "mean_absolute_difference_as_percent_of_the_mean_size": 6.1, "mean_absolute_difference_in_changes_between_members_as_percent_of_their_mean_size": 7.3}, "rev-vdW-DF2 against r²SCAN+rVV10": {"on_each_member's_sign": {"agree": 2, "disagree": 0}, "on_each_pair's_order": {"agree": 1, "disagree": 0}, "mean_difference": 0.085, "mean_absolute_difference_as_percent_of_the_mean_size": 11.6, "mean_absolute_difference_in_changes_between_members_as_percent_of_their_mean_size": 7.3}, "ωB97M-V against r²SCAN+rVV10": {"on_each_member's_sign": {"agree": 2, "disagree": 0}, "on_each_pair's_order": {"agree": 1, "disagree": 0}, "mean_difference": 0.045, "mean_absolute_difference_as_percent_of_the_mean_size": 6.1, "mean_absolute_difference_in_changes_between_members_as_percent_of_their_mean_size": 12.2}, "RPBE against r²SCAN+rVV10": {"on_each_member's_sign": {"agree": 1, "disagree": 1}, "on_each_pair's_order": {"agree": 1, "disagree": 0}, "mean_difference": 0.665, "mean_absolute_difference_as_percent_of_the_mean_size": 90.5, "mean_absolute_difference_in_changes_between_members_as_percent_of_their_mean_size": 7.3}}}, {"quantity": "the reaction energy, in eV", "methods_and_checks": ["Plane-wave PAW DFT on slabs in the DFT code, with no zero-point terms. A learned potential proposed the structures, r²SCAN+rVV10 converged them, and any other method is a single point on those. This sort of step missed our check against measurements. Against 4 measured apparent activation energies, of silanes with silica's OH and of water with Al–CH₃, with zero-point terms added, r²SCAN+rVV10 was off by 0.27 eV on average (31% of their mean size), and too low in 2. On the same structures the error was 0.26 eV (30%) in HSE06-D3(BJ), 0.28 eV (33%) in rev-vdW-DF2, 0.48 eV (56%) in RPBE. Of 5 differences over 0.3 eV between those cases, r²SCAN+rVV10 had the right sign in 3, and was off by 0.45 eV (55%) on average. One reference was measured in supercritical CO₂, and one is our slope through two measured rates. No barrier of a metal precursor, or on a nitride, was checked. As a rough test of energies, one molecule's ligand exchanges in r²SCAN+rVV10 released this share of a whole cycle's measured heat, which includes the film's condensation: 72% for Al₂O₃. RPBE has no dispersion term, so can put a state that dispersion binds, as it does a large adsorbed molecule, far too high. The methods' agreement is therefore also counted without it."], "members": [{"member": "Hf(NMe₂)₄", "note": "In RPBE another of its products lies lower.", "r²SCAN+rVV10": -0.4, "HSE06-D3(BJ)": -0.35, "rev-vdW-DF2": -0.37, "RPBE": -0.4, "ωB97M-V": -0.33}, {"member": "HfCp(NMe₂)₃", "r²SCAN+rVV10": -0.48, "HSE06-D3(BJ)": -0.43, "rev-vdW-DF2": -0.45, "RPBE": -0.49, "ωB97M-V": -0.43}], "agreement": {"margin": 0.03, "all methods but RPBE": {"on_each_member's_sign": {"agree": 2, "disagree": 0}, "on_each_pair's_order": {"agree": 1, "disagree": 0}}, "all methods": {"on_each_member's_sign": {"agree": 2, "disagree": 0}, "on_each_pair's_order": {"agree": 1, "disagree": 0}}, "HSE06-D3(BJ) against r²SCAN+rVV10": {"on_each_member's_sign": {"agree": 2, "disagree": 0}, "on_each_pair's_order": {"agree": 1, "disagree": 0}, "mean_difference": 0.05, "mean_absolute_difference_as_percent_of_the_mean_size": 11.4, "mean_absolute_difference_in_changes_between_members_as_percent_of_their_mean_size": 0.0}, "rev-vdW-DF2 against r²SCAN+rVV10": {"on_each_member's_sign": {"agree": 2, "disagree": 0}, "on_each_pair's_order": {"agree": 1, "disagree": 0}, "mean_difference": 0.03, "mean_absolute_difference_as_percent_of_the_mean_size": 6.8, "mean_absolute_difference_in_changes_between_members_as_percent_of_their_mean_size": 0.0}, "ωB97M-V against r²SCAN+rVV10": {"on_each_member's_sign": {"agree": 2, "disagree": 0}, "on_each_pair's_order": {"agree": 1, "disagree": 0}, "mean_difference": 0.06, "mean_absolute_difference_as_percent_of_the_mean_size": 13.6, "mean_absolute_difference_in_changes_between_members_as_percent_of_their_mean_size": 25.0}, "RPBE against r²SCAN+rVV10": {"on_each_member's_sign": {"agree": 2, "disagree": 0}, "on_each_pair's_order": {"agree": 1, "disagree": 0}, "mean_difference": -0.005, "mean_absolute_difference_as_percent_of_the_mean_size": 1.1, "mean_absolute_difference_in_changes_between_members_as_percent_of_their_mean_size": 12.5}}}]}